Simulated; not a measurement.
{"material": "amorphous SiO₂/largely crystalline HfO₂ with an oxide layer of 50% Ho and 50% W", "family": "dipole layers between amorphous silica and largely crystalline hafnia", "design": {"dopant": "W", "codopant": "Ho", "share": 50}, "added_cations_1e14_per_cm2": {"Ho": 3.63, "W": 3.63}, "method": "Learned potentials made this structure. NEP89 quenched the two films, and PET-MAD relaxed them, and then, with every mass set to 25 u, melted the middle of the stack at 5000 K, held it at 3200 K for 4.5 ps, cooled it to 1400 K in 9 ps and then to 100 K, and relaxed it. r²SCAN in our DFT code at 500 eV (PAW, Γ point, dipole correction) then relaxed it for up to 12 steps, towards 0.12 eV/Å. Atoms tagged 0 stayed where the potentials put them, and those tagged 2 moved as one body. The undoped stacks' and crystalline oxides' values were calculated beforehand in our DFT code, with the same PAW files. A threshold shift is the vacuum step of a blank, which is the same stack with a layer of HfO₂, less this stack's. The learned potential is poor for open 4f shells, so it melted Y in place of Ho, and only the DFT relaxation tells the two apart. There Ho is trivalent, with its 4f electrons held in the core, so their levels are left out of the gap.", "check_against_measurements": "This method missed its check: for six elements, differences between mean shifts were 0.32 V off, where 0.25 was allowed and predicting no change gives 0.44. That supports a large change's direction, and not its size. The other quantities are unchecked. No measured shift was compared for Ho. No measured shift was compared for W.", "limits": "There is no silicon channel, gate metal or fixed charge, and the layer was put at the interface by hand. The potentials have no explicit long-range electrostatics. PET-MAD's energies favour large dipoles more than r²SCAN's do, so it probably exaggerates differences between layers. The slab's free faces can set its gap. The melt's height is fixed by an assumed volume for each oxide, which the added thickness mostly repeats.", "note": "This is one small glass. Its step scatters from glass to glass by 0.6 to 1.2 V, depending on the layer, so only the mean of many is a prediction. A state's shares are as our DFT code divides it among the atoms, and another division would give other shares.", "caution": "Some of these results are doubtful; see the notes after them.", "zero_of_the_shifts": "The blank only adds HfO₂ to HfO₂, which should shift nothing, yet its vacuum step lies 0.26 ± 0.05 V from that of the stack with no layer, for an unknown cause. So the zero of these shifts is unsure by about that much, and those from the blank were mostly more negative than the measured ones. This layer's mean shift is negative from the blank and positive from the stack with no layer, so the calculation doesn't show which way it moves a threshold.", "threshold_shift_of_all_cells_V": {"mean": -0.226, "standard_error": 0.082, "cells": 126, "mean_from_the_stack_with_no_layer": 0.037}, "r2SCAN": {"vacuum_step_hafnia_less_silica_eV": -0.131, "slab_gap_eV": 2.581, "highest_filled_state_shares": {"Si": 0.0, "O": 0.95, "Hf": 0.05, "W": 0.0, "Ho": 0.0}, "lowest_empty_state_shares": {"Si": 0.02, "O": 0.4, "Hf": 0.0, "W": 0.54, "Ho": 0.03}, "threshold_shift_V": -1.262, "largest_force_left_eV_per_angstrom": 0.087, "dopants": {"Ho": {"effective_coordination_number": 5.87, "oxygen_bond_angstrom": 2.275, "share_of_its_oxygens_on_Si": 0.22, "share_of_its_oxygens_on_Hf": 0.65}, "W": {"effective_coordination_number": 4.14, "oxygen_bond_angstrom": 1.804, "share_of_its_oxygens_on_Si": 0.22, "share_of_its_oxygens_on_Hf": 0.44}}, "Si_O_Si_bridges": 42, "oxygens_on_one_Si": 12, "O_O_bonds": 0}, "structure_from_the_learned_potentials": {"cell_angstrom": [10.5, 10.5, 30.0], "elements": "Si O O O O O O O O O Si Si O Si O O O O O Si O O Si Si Si O O Si O O O O O Si Si Si Si O O O Si O Si O O Si O Si O O O O O O O Si Si O O Si O Si Si O O Si O O O O O Si Hf Hf O Hf Hf O O O Hf O Hf O O O O O O O O O O O Hf Hf O O O O O O O O O O O Hf O O O Hf O Hf Hf O Hf O O Hf O Hf Hf O O Hf O O Hf O O Hf Hf O Hf O O O Hf O Hf O O Hf O W O O O Ho O W W Ho O O O Ho O O O O O O O Ho O W O O", "tags": "01001000000011111010000110011010001111010101011010101011001001100001111011121212221222222221112211222112122112121211121212221112211121211112122111111111111111111111111111", "positions_angstrom": [[1.001, 0.464, 6.408], [2.848, 9.331, 12.604], [0.733, 9.462, 5.781], [10.414, 1.648, 6.067], [7.508, 3.027, 12.601], [9.079, 9.995, 8.745], [3.467, 5.588, 7.62], [7.79, 6.24, 5.42], [2.524, 7.428, 5.795], [0.857, 7.606, 7.733], [3.625, 1.691, 6.872], [9.263, 5.832, 6.003], [4.745, 0.628, 12.963], [4.328, 9.846, 12.102], [3.031, 3.937, 15.916], [6.522, 5.247, 13.958], [7.39, 7.026, 12.327], [1.061, 4.887, 7.97], [2.537, 7.152, 10.863], [0.24, 6.236, 8.363], [2.949, 3.075, 7.358], [9.174, 3.035, 8.1], [0.988, 7.881, 6.13], [7.732, 6.358, 13.811], [3.544, 3.062, 10.881], [4.939, 6.402, 5.472], [7.831, 2.153, 6.042], [0.689, 1.718, 11.559], [0.146, 6.572, 9.955], [4.55, 7.909, 7.552], [4.685, 2.124, 10.183], [6.599, 3.22, 8.1], [0.977, 0.293, 8.014], [2.572, 4.368, 8.233], [8.513, 3.095, 11.354], [0.091, 10.338, 9.248], [1.046, 7.709, 10.737], [7.425, 9.075, 10.634], [10.41, 6.859, 5.41], [5.202, 8.38, 12.19], [3.802, 6.824, 6.587], [7.954, 2.114, 10.176], [9.294, 2.764, 6.476], [8.261, 4.43, 10.311], [5.089, 1.95, 6.204], [6.514, 7.895, 11.268], [2.975, 4.136, 9.79], [7.906, 3.385, 9.077], [0.685, 0.447, 12.568], [3.947, 0.714, 8.105], [3.465, 6.162, 17.285], [9.305, 6.053, 7.627], [0.138, 1.146, 10.174], [6.349, 5.993, 7.582], [2.216, 2.303, 11.458], [3.015, 5.527, 15.854], [7.565, 9.588, 9.076], [6.233, 4.165, 5.645], [0.55, 8.175, 12.258], [6.339, 5.727, 5.975], [6.504, 0.295, 8.85], [4.959, 0.69, 9.386], [1.259, 9.486, 12.951], [2.498, 0.951, 5.96], [7.126, 8.416, 8.057], [6.422, 2.822, 6.513], [9.533, 4.225, 5.75], [0.845, 9.126, 9.974], [5.843, 7.132, 9.954], [4.323, 3.95, 12.083], [4.456, 10.1, 10.485], [5.906, 7.376, 8.287], [1.688, 2.712, 20.457], [10.401, 5.061, 18.948], [6.984, 1.6, 20.579], [8.67, 6.995, 24.161], [3.513, 0.299, 19.112], [1.666, 8.25, 22.577], [1.731, 1.378, 18.797], [1.67, 0.275, 22.771], [3.419, 9.662, 23.06], [5.169, 8.25, 22.579], [5.257, 2.779, 20.428], [10.422, 5.846, 24.584], [3.419, 3.039, 24.532], [8.669, 5.523, 22.775], [10.419, 8.285, 24.533], [5.168, 2.999, 22.575], [6.915, 3.038, 24.531], [6.919, 8.288, 24.536], [3.42, 0.599, 24.585], [8.671, 1.472, 18.419], [3.434, 1.655, 20.668], [8.607, 3.964, 19.073], [3.42, 4.41, 23.06], [10.419, 9.66, 23.063], [0.005, 4.203, 20.814], [6.852, 9.235, 17.004], [10.42, 3.037, 24.53], [6.918, 0.598, 24.59], [1.67, 3.0, 22.575], [6.691, 9.473, 20.875], [5.178, 1.367, 18.909], [3.42, 5.848, 24.588], [5.077, 4.33, 18.995], [8.668, 8.25, 22.579], [5.171, 0.274, 22.771], [3.289, 5.342, 19.219], [1.219, 6.475, 19.444], [5.168, 5.524, 22.772], [1.604, 9.274, 18.642], [6.919, 9.661, 23.065], [0.518, 0.304, 16.822], [1.671, 6.995, 24.159], [5.243, 8.157, 20.522], [7.189, 3.845, 17.016], [6.962, 5.311, 18.859], [8.668, 0.274, 22.776], [3.347, 9.494, 20.84], [5.17, 1.746, 24.159], [0.196, 9.431, 20.835], [8.669, 1.746, 24.16], [5.169, 6.996, 24.161], [6.918, 5.849, 24.585], [0.949, 9.279, 14.534], [8.235, 7.829, 17.105], [4.732, 9.641, 15.088], [10.42, 0.598, 24.586], [1.67, 1.747, 24.158], [2.757, 8.593, 16.429], [10.349, 1.597, 20.496], [10.449, 0.001, 19.132], [6.918, 4.411, 23.06], [1.787, 3.974, 18.748], [10.42, 4.411, 23.06], [8.97, 9.309, 18.528], [6.905, 4.118, 20.913], [9.222, 5.538, 13.67], [8.59, 2.671, 20.589], [1.672, 5.525, 22.769], [5.851, 3.489, 13.447], [3.415, 8.289, 24.53], [8.668, 3.0, 22.577], [1.754, 8.17, 20.417], [3.67, 0.94, 16.86], [4.206, 0.834, 15.092], [8.899, 6.321, 18.405], [10.054, 2.877, 11.883], [10.269, 3.74, 17.157], [4.989, 8.082, 16.715], [6.536, 6.631, 17.368], [1.097, 9.14, 16.368], [0.454, 5.022, 14.115], [6.944, 10.424, 18.928], [6.415, 6.704, 20.091], [8.676, 1.998, 15.628], [2.557, 1.217, 14.592], [3.619, 6.321, 12.441], [10.367, 7.909, 16.642], [3.528, 6.952, 20.347], [3.302, 4.162, 20.916], [0.526, 3.361, 14.557], [1.32, 5.86, 15.484], [5.388, 2.269, 14.92], [3.771, 6.268, 14.627], [1.75, 2.382, 16.641], [4.811, 9.134, 18.717], [8.633, 2.83, 17.127], [7.946, 7.319, 15.058], [1.602, 5.258, 12.804]]}, "structure_after_r2SCAN": {"cell_angstrom": [10.5, 10.5, 30.0], "elements": "Si O O O O O O O O O Si Si O Si O O O O O Si O O Si Si Si O O Si O O O O O Si Si Si Si O O O Si O Si O O Si O Si O O O O O O O Si Si O O Si O Si Si O O Si O O O O O Si Hf Hf O Hf Hf O O O Hf O Hf O O O O O O O O O O O Hf Hf O O O O O O O O O O O Hf O O O Hf O Hf Hf O Hf O O Hf O Hf Hf O O Hf O O Hf O O Hf Hf O Hf O O O Hf O Hf O O Hf O W O O O Ho O W W Ho O O O Ho O O O O O O O Ho O W O O", "tags": "01001000000011111010000110011010001111010101011010101011001001100001111011121212221222222221112211222112122112121211121212221112211121211112122111111111111111111111111111", "positions_angstrom": [[1.001, 0.464, 6.408], [2.742, 9.396, 12.416], [0.733, 9.462, 5.781], [10.414, 1.648, 6.067], [7.417, 2.983, 12.56], [9.079, 9.995, 8.745], [3.467, 5.588, 7.62], [7.79, 6.24, 5.42], [2.524, 7.428, 5.795], [0.857, 7.606, 7.733], [3.625, 1.691, 6.872], [9.263, 5.832, 6.003], [4.684, 0.632, 12.809], [4.26, 9.812, 12.004], [2.886, 3.858, 15.615], [6.444, 5.223, 13.84], [7.319, 6.93, 12.153], [1.061, 4.887, 7.97], [2.515, 7.164, 10.733], [0.24, 6.236, 8.363], [2.949, 3.075, 7.358], [9.174, 3.035, 8.1], [0.988, 7.881, 6.13], [7.676, 6.287, 13.621], [3.52, 3.005, 10.86], [4.939, 6.402, 5.472], [7.831, 2.153, 6.042], [0.63, 1.728, 11.509], [0.099, 6.577, 9.937], [4.55, 7.909, 7.552], [4.668, 2.09, 10.163], [6.599, 3.22, 8.1], [0.977, 0.293, 8.014], [2.572, 4.368, 8.233], [8.452, 3.092, 11.349], [0.077, 10.362, 9.242], [1.022, 7.715, 10.686], [7.383, 9.07, 10.619], [10.41, 6.859, 5.41], [5.144, 8.366, 12.142], [3.802, 6.824, 6.587], [7.942, 2.106, 10.157], [9.294, 2.764, 6.476], [8.217, 4.431, 10.31], [5.089, 1.95, 6.204], [6.445, 7.896, 11.217], [2.988, 4.134, 9.789], [7.906, 3.385, 9.077], [0.537, 0.422, 12.447], [3.947, 0.714, 8.105], [3.292, 6.11, 16.96], [9.305, 6.053, 7.627], [0.098, 1.215, 10.094], [6.349, 5.993, 7.582], [2.17, 2.275, 11.404], [2.872, 5.444, 15.55], [7.565, 9.588, 9.076], [6.233, 4.165, 5.645], [0.501, 8.128, 12.192], [6.339, 5.727, 5.975], [6.504, 0.295, 8.85], [4.962, 0.667, 9.368], [1.173, 9.485, 12.84], [2.498, 0.951, 5.96], [7.126, 8.416, 8.057], [6.422, 2.822, 6.513], [9.533, 4.225, 5.75], [0.825, 9.155, 9.964], [5.774, 7.123, 9.919], [4.297, 3.88, 12.055], [4.448, 10.03, 10.393], [5.906, 7.376, 8.287], [1.37, 2.714, 20.07], [10.088, 5.049, 18.544], [6.666, 1.594, 20.181], [8.329, 7.002, 23.752], [3.208, 0.298, 18.748], [1.325, 8.257, 22.167], [1.419, 1.376, 18.451], [1.328, 0.282, 22.362], [3.078, 9.669, 22.651], [4.828, 8.257, 22.169], [4.946, 2.768, 20.029], [10.081, 5.853, 24.175], [3.078, 3.046, 24.122], [8.328, 5.53, 22.366], [10.078, 8.292, 24.124], [4.826, 3.006, 22.166], [6.574, 3.045, 24.122], [6.577, 8.295, 24.127], [3.079, 0.606, 24.176], [8.342, 1.453, 18.003], [3.127, 1.661, 20.284], [8.283, 3.93, 18.616], [3.078, 4.418, 22.651], [10.078, 9.667, 22.654], [-0.33, 4.216, 20.398], [6.562, 9.204, 16.65], [10.078, 3.044, 24.12], [6.577, 0.605, 24.18], [1.328, 3.007, 22.166], [6.358, 9.463, 20.456], [4.873, 1.357, 18.512], [3.079, 5.855, 24.178], [4.756, 4.29, 18.596], [8.327, 8.257, 22.169], [4.83, 0.281, 22.362], [2.974, 5.338, 18.864], [0.906, 6.469, 19.037], [4.827, 5.532, 22.362], [1.288, 9.279, 18.278], [6.577, 9.668, 22.656], [0.238, 0.293, 16.515], [1.329, 7.002, 23.749], [4.9, 8.159, 20.124], [6.908, 3.828, 16.532], [6.634, 5.277, 18.407], [8.327, 0.281, 22.366], [3.007, 9.485, 20.441], [4.828, 1.752, 23.749], [-0.124, 9.444, 20.433], [8.328, 1.753, 23.751], [4.827, 7.002, 23.752], [6.576, 5.856, 24.176], [0.875, 9.305, 14.396], [7.991, 7.832, 16.789], [4.409, 9.566, 14.802], [10.078, 0.605, 24.176], [1.329, 1.754, 23.749], [2.521, 8.45, 16.226], [10.011, 1.625, 20.108], [10.112, 0.046, 18.763], [6.576, 4.418, 22.651], [1.485, 3.965, 18.337], [10.079, 4.418, 22.65], [8.664, 9.324, 18.176], [6.595, 4.125, 20.49], [9.12, 5.423, 13.448], [8.247, 2.69, 20.184], [1.331, 5.532, 22.359], [5.79, 3.434, 13.464], [3.074, 8.296, 24.121], [8.327, 3.007, 22.167], [1.418, 8.149, 20.056], [3.299, 0.845, 16.57], [4.003, 0.795, 14.85], [8.583, 6.319, 18.082], [10.009, 2.909, 11.84], [9.981, 3.707, 16.746], [4.731, 8.037, 16.396], [6.297, 6.582, 16.901], [0.889, 9.082, 16.24], [0.369, 4.895, 13.814], [6.619, 10.412, 18.539], [6.0, 6.693, 19.577], [8.404, 1.968, 15.202], [2.441, 1.309, 14.238], [3.578, 6.15, 12.2], [10.146, 7.84, 16.374], [3.182, 6.952, 19.986], [2.967, 4.158, 20.521], [0.465, 3.249, 14.312], [1.181, 5.776, 15.171], [5.27, 2.155, 14.865], [3.638, 6.196, 14.338], [1.486, 2.345, 16.315], [4.509, 9.143, 18.331], [8.348, 2.801, 16.7], [7.918, 7.332, 14.775], [1.546, 5.155, 12.526]]}, "notes_on_the_results": {"known_limit": "Where our DFT code holds a lanthanide's 4f shell in the core, it uses pslibrary's PAW files with an added f projector. That projector was set by agreement with VASP, so a repeat in VASP isn't wholly independent. "}, "run_times": ["melt and quench of 2 cells with the learned potential PET-MAD, 64 runs (170 atoms): 2,266 to 6,085 s each on 4 vCPUs (AMD EPYC, Intel Xeon).", "r²SCAN relaxation in our DFT code, 127 runs (170 atoms): 151 to 2,371 s each on 16 vCPUs (AMD EPYC, Intel Xeon).", "HSE06 single point in our DFT code, 4 runs (170 atoms): 523 to 592 s each on 16 vCPUs (AMD EPYC)."]}